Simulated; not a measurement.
{"formula": "Ca2NiGe3", "space_group": "Fmmm", "property": "electric field gradients and quadrupole couplings", "method": {"name": "r²SCAN", "program": "our DFT code", "known_error": "In our tests on 74 crystals, 83 quadrupole couplings of various elements lay typically 10% from the measured ones, and within 25% four times in five, though small ones can be far off."}, "notes": ["The gradients are for atoms at rest. Vzz is the tensor's principal value of largest size. A coupling is the size of eQVzz/h, for the isotope's tabulated quadrupole moment Q (Stone, IAEA, INDC(NDS)-0833, 2021). A site's number counts its element's sites in the structure's order.", "The gradient at Ni is less sure than the known error says. In our repeats of gradients over 0.3 × 10²¹ V/m² that passed our other checks, our DFT code's and VASP's sizes differed by over a quarter at 17 of 48 sites of Ni and 12 of 44 of Ir, against 4% of all others."], "caution": "Some of these results are doubtful; see the notes after them.", "structure": {"cell": {"a": 8.214, "b": 8.673, "c": 14.228}, "sites": [["Ca", "8f", 0.25, 0.25, 0.25], ["Ca", "8h", 0, 0.2488, 0], ["Ni", "8i", 0, 0, 0.3328], ["Ge", "8i", 0, 0, 0.1734], ["Ge", "16n", 0.239, 0, 0.4132]], "relaxed_in": "r²SCAN", "starting_structure": "a calculated one from the Alexandria database"}, "values": {"sites": {"Ca1": {"Vzz_1e21_V_per_m2": 0.74, "asymmetry": 0.56, "Vzz_axis": "along c", "isotope": "43Ca", "quadrupole_coupling_size_MHz": 0.729, "highest_NQR_line_MHz": 0.151}, "Ca2": {"Vzz_1e21_V_per_m2": 0.48, "asymmetry": 0.31, "Vzz_axis": "along a", "isotope": "43Ca", "quadrupole_coupling_size_MHz": 0.47, "highest_NQR_line_MHz": 0.1}, "Ni": {"Vzz_1e21_V_per_m2": 2.16, "asymmetry": 0.43, "isotope": "61Ni", "quadrupole_coupling_size_MHz": 8.47, "highest_NQR_line_MHz": 4.37}, "Ge1": {"Vzz_1e21_V_per_m2": -6.1, "asymmetry": 0.97, "isotope": "73Ge", "quadrupole_coupling_size_MHz": 28.9, "highest_NQR_line_MHz": 4.43}, "Ge2": {"Vzz_1e21_V_per_m2": 6.08, "asymmetry": 0.87, "isotope": "73Ge", "quadrupole_coupling_size_MHz": 28.8, "highest_NQR_line_MHz": 4.49}}}, "ground_state": {"method": "r²SCAN", "program": "our DFT code", "energy_above_hull_meV_per_atom": 15, "magnetic_order": "none"}, "notes_on_the_results": {"notes": ["At Ni, Ge1 and Ge2, a coarser mesh of k-points may change the gradient by up to a quarter, or by 0.04 × 10²¹ V/m² where it is small.", "Where the asymmetry is near 1, Vzz's sign and axis say little."]}, "run_times": {"this_property": ["Our DFT code, r²SCAN single point with electric field gradients, 2 runs (12 atoms): 9 s (360 k-points) and 27 s (864 k-points) on 16 vCPUs (AMD EPYC)."]}}